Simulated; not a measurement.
{"formula": "Zn4V2O9", "space_group": "P2_1", "property": "surface energy and band edges", "of": {"face": "(1 0 -1)", "terminations": ["O, with O at 0.49 Å and O at 0.64 Å beneath it as cut", "O, with 2 O at 0.61 Å beneath it as cut"]}, "method": {"name": "r²SCAN on a slab", "program": "dft"}, "notes": ["The cut breaks 7.1 Zn–O (1.90 to 2.16 Å) and 1.2 V–O (1.73 Å) bonds per nm², besides 1.2 Zn–O (2.47 Å) contacts, for the two new faces together.", "The slab's two sides differ, so its energy and stress are their means, and any pair of numbers is in the order of the terminations.", "The slab is bare and stoichiometric. A learned potential (PET-OMat) chose its cut.", "The remaining notes are on the crystal's structure and ground state.", "In our tests on thirteen oxides of pentavalent V, the gap in r²SCAN was from 13% narrower than the measured one to 30% wider, and more often wider."], "caution": "Some of these results are doubtful; see the notes after them.", "values": {"mean_surface_energy_J_per_m2": null, "ionisation_energy_eV": null, "electron_affinity_eV": null}, "structure": {"cell": {"a": 9.668, "b": 8.135, "c": 10.326, "beta": 117.27}, "sites": [["Zn", "2a", 0.0635, 0, 0.2366], ["Zn", "2a", 0.0664, 0.3882, 0.2273], ["Zn", "2a", 0.1936, 0.7517, 0.0823], ["Zn", "2a", 0.2518, 0.0068, 0.7402], ["Zn", "2a", 0.2607, 0.3816, 0.7376], ["Zn", "2a", 0.285, 0.7031, 0.3885], ["Zn", "2a", 0.3976, 0.4536, 0.2069], ["Zn", "2a", 0.4403, 0.0301, 0.2824], ["V", "2a", 0.0425, 0.7037, 0.5565], ["V", "2a", 0.144, 0.1748, 0.0035], ["V", "2a", 0.3598, 0.1894, 0.5202], ["V", "2a", 0.4678, 0.6776, 0.9696], ["O", "2a", 0.0115, 0.1824, 0.0794], ["O", "2a", 0.0581, 0.878, 0.6616], ["O", "2a", 0.0796, 0.5307, 0.6683], ["O", "2a", 0.0716, 0.3144, 0.8707], ["O", "2a", 0.131, 0.1964, 0.6013], ["O", "2a", 0.1377, 0.9768, 0.9455], ["O", "2a", 0.1848, 0.718, 0.5096], ["O", "2a", 0.1863, 0.1892, 0.3658], ["O", "2a", 0.2214, 0.5411, 0.2342], ["O", "2a", 0.2591, 0.8911, 0.2555], ["O", "2a", 0.3205, 0.2277, 0.1486], ["O", "2a", 0.3456, 0.195, 0.8852], ["O", "2a", 0.3461, 0.6294, 0.0454], ["O", "2a", 0.3825, 0.3713, 0.6076], ["O", "2a", 0.3972, 0.0253, 0.6404], ["O", "2a", 0.4154, 0.8555, 0.878], ["O", "2a", 0.4482, 0.5263, 0.8454], ["O", "2a", 0.4987, 0.1765, 0.4597]], "relaxed_in": "r²SCAN", "starting_structure": "a measured one from the Crystallography Open Database", "slab": {"atoms": 180, "thickness_A": 25.5, "surface_cell": {"a": 8.13, "b": 10.42, "gamma": 90.0}}}, "ground_state": {"method": "r²SCAN", "program": "dft", "energy_above_hull_meV_per_atom": 8, "magnetic_order": "none"}, "notes_on_the_results": {"notes": ["As cut, the slab has an electric field inside, from a polar cut or from charge that passes between its sides, and it wasn't relaxed. Another termination of this face needn't have one. Such a field tilts a slab's levels, and makes its energy depend on its thickness. So its figures are unreliable, and none is given as a value."], "on_the_method": {"known_error": "None applies, since it gives no value."}}, "run_times": {"this_property": ["The learned potential PET-OMat, first guess at the structure, which DFT may not use (60 atoms): 23 s on 4 vCPUs (AMD EPYC).", "The learned potential PET-OMat, screening and relaxations of candidate slabs, 7 runs: from 10 s (at most 128 atoms) to 15 min (at most 128 atoms, 9 faces) on 16 vCPUs, summing to 44 min.", "r²SCAN single point, 22 runs: from 21 s (60 atoms, 18 k-points) to 29 min (180 atoms, 42 k-points, cell with vacuum) on 16 vCPUs (AMD EPYC), summing to 2.9 h.", "r²SCAN single point, 2 runs (300 atoms, 25 k-points, cell with vacuum): 41 to 73 min each on 32 vCPUs (Intel Xeon).", "r²SCAN relaxation in a fixed cell, 2 runs (4 k-points, cell with vacuum): 2.2 min (120 atoms, 9 steps) and 2.9 min (180 atoms, 6 steps) on 16 vCPUs (AMD EPYC).", "r²SCAN single point with band energies, 3 runs: from 24 s (60 atoms, 18 k-points, bands at 1 k-point) to 6.4 min (180 atoms, 9 k-points, bands at 14 k-points, cell with vacuum) on 16 vCPUs (AMD EPYC), summing to 7.3 min.", "HSE06 single point with band energies (60 atoms, 20 k-points, bands at 2 k-points): 2.2 min on 32 vCPUs (Intel Xeon).", "HSE06 single point (120 atoms, 4 k-points, cell with vacuum): 2.7 h on 32 vCPUs (Intel Xeon).", "Together these used 208 vCPU-hours.", "These runs were for 7 cuts of its faces together."]}}